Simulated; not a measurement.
{"material": "amorphous SiO₂/largely crystalline HfO₂ with an oxide layer of 75% Ce and 25% Al", "family": "dipole layers between amorphous silica and largely crystalline hafnia", "design": {"dopant": "Al", "codopant": "Ce", "share": 75}, "added_cations_1e14_per_cm2": {"Al": 1.81, "Ce": 5.44}, "method": "Learned potentials made this structure. NEP89 quenched the two films, and PET-MAD relaxed them, and then, with every mass set to 25 u, melted the middle of the stack at 5000 K, held it at 3200 K for 4.5 ps, cooled it to 1400 K in 9 ps and then to 100 K, and relaxed it. r²SCAN at 500 eV (PAW, Γ point, dipole correction) then relaxed it for up to 12 steps, towards 0.12 eV/Å. Atoms tagged 0 stayed where the potentials put them, and those tagged 2 moved as one body. The undoped stacks' and crystalline oxides' values were calculated beforehand in the DFT code, with the same PAW files. A threshold shift is the vacuum step of a blank, which is the same stack with a layer of HfO₂, less this stack's.", "check_against_measurements": "This method missed its check: for six elements, differences between mean shifts were 0.32 V off, where 0.25 was allowed and predicting no change gives 0.44. That supports a large change's direction, and not its size. The other quantities are unchecked. Measured with Al alone, in other stacks: +40 mV for each 10¹⁴/cm² (Suarez-Segovia et al., IEEE Electron Device Letters), and +0.12 V for 0.56 nm of its oxide (Zheng et al., IEEE Transactions on Electron Devices, 2022). No measured shift was compared for Ce.", "limits": "There is no silicon channel, gate metal or fixed charge, and the layer was put at the interface by hand. The potentials have no explicit long-range electrostatics. PET-MAD's energies favour large dipoles more than r²SCAN's do, so it probably exaggerates differences between layers. The slab's free faces can set its gap. The melt's height is fixed by an assumed volume for each oxide, which the added thickness mostly repeats.", "note": "This is one small glass. Its step scatters from glass to glass by 0.6 to 1.2 V, depending on the layer, so only the mean of many is a prediction. A state's shares are as the DFT code divides it among the atoms, and another division would give other shares.", "zero_of_the_shifts": "The blank only adds HfO₂ to HfO₂, which should shift nothing, yet its vacuum step lies 0.26 ± 0.05 V from that of the stack with no layer, for an unknown cause. So the zero of these shifts is unsure by about that much, and those from the blank were mostly more negative than the measured ones.", "threshold_shift_of_all_cells_V": {"mean": -0.369, "standard_error": 0.062, "cells": 121, "mean_from_the_stack_with_no_layer": -0.102}, "r2SCAN": {"vacuum_step_hafnia_less_silica_eV": -0.864, "slab_gap_eV": 0.344, "highest_filled_state_shares": {"Si": 0.0, "O": 0.94, "Hf": 0.06, "Ce": 0.0, "Al": 0.0}, "lowest_empty_state_shares": {"Si": 0.0, "O": 0.03, "Hf": 0.0, "Ce": 0.96, "Al": 0.0}, "threshold_shift_V": -1.441, "largest_force_left_eV_per_angstrom": 0.05, "dopants": {"Al": {"effective_coordination_number": 3.96, "oxygen_bond_angstrom": 1.749, "share_of_its_oxygens_on_Si": 0.75, "share_of_its_oxygens_on_Hf": 0.25}, "Ce": {"effective_coordination_number": 4.91, "oxygen_bond_angstrom": 2.252, "share_of_its_oxygens_on_Si": 0.59, "share_of_its_oxygens_on_Hf": 0.45}}, "Si_O_Si_bridges": 39, "oxygens_on_one_Si": 19, "O_O_bonds": 0}, "structure_from_the_learned_potentials": {"cell_angstrom": [10.5, 10.5, 29.0], "elements": "Si O Si Si Si O O Si O O Si O O O O O Si O Si O O O O Si O Si Si O O O O Si O O O Si Si Si O O O Si Si Si Si O Si O O O O O O Si O O Si O O O O O O O O O Si O O Si O O Hf Hf O O O O Hf O Hf O O O O O O O Hf O O O O Hf Hf O O O Hf Hf O O Hf Hf O O O Hf O O O O O O O Hf Hf O Hf O O O O O O O O Hf O Hf O Hf Hf O O Hf O Hf O Hf O Hf Hf O Ce O Al O O Ce Ce O O O O Al Ce Ce O O Ce O O O O O O", "tags": "00010100000110000111010101100011010000111011011010101100001101001110101121222121112211121121222212212221221122112221221111221112121121122122111111111111111111111111111", "positions_angstrom": [[4.517, 4.554, 6.034], [3.075, 4.313, 6.728], [4.161, 9.939, 6.051], [7.407, 10.203, 12.568], [8.043, 7.101, 6.117], [2.768, 2.605, 10.249], [4.951, 3.144, 5.378], [3.866, 0.668, 8.532], [1.1, 3.578, 8.394], [8.564, 9.489, 8.483], [5.426, 1.963, 6.395], [10.134, 0.363, 10.122], [0.254, 1.084, 13.041], [9.339, 2.092, 8.122], [1.422, 2.11, 6.287], [8.844, 5.83, 5.52], [1.598, 0.598, 6.868], [3.196, 1.491, 12.453], [6.443, 2.715, 12.707], [8.473, 10.244, 13.74], [9.036, 8.365, 6.179], [6.823, 6.958, 11.55], [6.899, 2.22, 6.96], [7.516, 6.004, 12.643], [2.257, 0.732, 8.346], [5.385, 6.954, 10.827], [9.222, 9.519, 10.025], [7.51, 6.721, 7.614], [4.508, 1.939, 7.749], [8.569, 0.456, 6.226], [1.678, 6.754, 11.86], [0.895, 8.193, 11.626], [5.689, 4.797, 7.141], [2.712, 4.217, 12.067], [2.621, 10.382, 5.832], [6.006, 6.187, 7.913], [9.541, 4.578, 6.236], [8.461, 1.982, 6.741], [4.261, 6.284, 11.779], [5.606, 6.106, 9.459], [10.289, 8.289, 10.361], [9.264, 9.726, 7.015], [3.56, 2.904, 11.638], [2.87, 5.781, 12.449], [1.624, 3.633, 6.841], [5.561, 2.766, 18.062], [0.025, 2.398, 14.041], [5.227, 0.574, 5.58], [4.933, 8.484, 10.62], [0.638, 4.596, 5.977], [9.198, 2.295, 14.957], [5.017, 7.252, 7.193], [6.498, 4.8, 13.021], [0.782, 8.625, 16.066], [9.304, 4.631, 7.87], [4.519, 5.859, 5.043], [5.155, 7.275, 5.566], [0.322, 10.137, 7.06], [6.418, 1.0, 12.347], [4.169, 0.485, 10.084], [6.736, 7.377, 5.182], [3.074, 5.625, 14.057], [4.384, 8.617, 5.145], [4.37, 9.854, 7.691], [9.872, 3.499, 10.352], [7.945, 2.918, 12.055], [9.237, 3.854, 11.826], [8.979, 3.137, 5.719], [3.6, 9.954, 16.113], [10.008, 3.449, 8.754], [7.302, 2.407, 20.35], [10.391, 3.589, 12.92], [3.699, 2.942, 22.436], [1.995, 6.293, 19.806], [8.942, 1.531, 21.951], [3.701, 1.57, 23.911], [1.952, 4.06, 22.134], [5.271, 8.139, 18.024], [0.2, 2.945, 22.432], [5.032, 7.426, 14.938], [5.545, 1.676, 19.738], [3.731, 2.729, 20.165], [5.448, 1.531, 21.951], [3.697, 6.829, 23.882], [5.777, 10.397, 19.184], [0.334, 8.014, 20.218], [7.261, 8.248, 16.143], [1.954, 9.316, 22.122], [5.284, 7.023, 19.74], [3.487, 8.161, 20.342], [7.2, 4.39, 23.955], [1.26, 2.302, 17.854], [3.696, 4.387, 23.957], [0.202, 8.2, 22.403], [5.448, 5.538, 23.52], [8.948, 4.057, 22.14], [1.337, 2.658, 14.952], [3.705, 9.626, 23.941], [8.952, 0.275, 23.528], [1.789, 9.272, 19.297], [5.447, 4.058, 22.145], [0.202, 4.39, 23.949], [7.202, 8.196, 22.407], [4.274, 4.351, 18.313], [0.199, 6.83, 23.875], [5.445, 6.785, 21.928], [3.796, 5.512, 20.019], [9.056, 6.913, 19.761], [5.457, 9.314, 22.126], [1.952, 6.789, 21.924], [2.924, 0.393, 18.811], [5.153, 3.101, 11.739], [7.197, 1.572, 23.912], [0.204, 9.627, 23.941], [0.201, 1.571, 23.902], [9.104, 1.39, 19.808], [3.704, 8.197, 22.404], [7.197, 6.83, 23.883], [10.352, 4.134, 18.411], [5.859, 5.474, 18.709], [2.354, 7.512, 18.277], [7.135, 0.493, 16.675], [8.944, 6.786, 21.925], [7.206, 9.627, 23.946], [4.016, 5.802, 16.776], [2.028, 7.654, 15.688], [0.528, 0.322, 19.952], [1.951, 5.538, 23.513], [7.165, 7.713, 20.288], [7.197, 2.944, 22.438], [0.154, 2.892, 20.265], [7.057, 9.403, 17.954], [8.949, 5.538, 23.515], [8.738, 5.475, 18.342], [1.986, 4.705, 18.365], [5.454, 0.276, 23.53], [1.955, 1.533, 21.949], [8.518, 6.604, 16.566], [8.952, 9.315, 22.123], [1.955, 0.276, 23.527], [8.405, 10.277, 19.139], [1.871, 1.849, 19.741], [3.847, 7.896, 16.544], [8.607, 7.931, 18.12], [4.311, 9.981, 11.934], [3.52, 3.405, 16.392], [10.193, 10.03, 13.73], [10.002, 7.684, 15.872], [2.043, 9.394, 11.418], [2.334, 0.997, 16.47], [1.414, 1.105, 10.873], [8.858, 5.416, 11.953], [0.997, 9.487, 17.464], [6.233, 9.19, 13.168], [7.103, 4.983, 16.043], [6.605, 8.139, 14.547], [5.353, 5.051, 14.966], [7.524, 2.414, 16.318], [0.697, 9.994, 15.151], [8.998, 2.586, 18.134], [1.953, 4.771, 15.903], [6.169, 2.739, 14.328], [7.705, 6.843, 14.017], [10.413, 4.937, 16.502], [0.107, 5.5, 19.942], [0.044, 8.564, 12.91], [8.024, 9.686, 11.132]]}, "structure_after_r2SCAN": {"cell_angstrom": [10.5, 10.5, 29.0], "elements": "Si O Si Si Si O O Si O O Si O O O O O Si O Si O O O O Si O Si Si O O O O Si O O O Si Si Si O O O Si Si Si Si O Si O O O O O O Si O O Si O O O O O O O O O Si O O Si O O Hf Hf O O O O Hf O Hf O O O O O O O Hf O O O O Hf Hf O O O Hf Hf O O Hf Hf O O O Hf O O O O O O O Hf Hf O Hf O O O O O O O O Hf O Hf O Hf Hf O O Hf O Hf O Hf O Hf Hf O Ce O Al O O Ce Ce O O O O Al Ce Ce O O Ce O O O O O O", "tags": "00010100000110000111010101100011010000111011011010101100001101001110101121222121112211121121222212212221221122112221221111221112121121122122111111111111111111111111111", "positions_angstrom": [[4.517, 4.554, 6.034], [3.075, 4.313, 6.728], [4.161, 9.939, 6.051], [7.473, 10.337, 12.512], [8.043, 7.101, 6.117], [2.875, 2.637, 10.144], [4.951, 3.144, 5.378], [3.866, 0.668, 8.532], [1.1, 3.578, 8.394], [8.564, 9.489, 8.483], [5.426, 1.963, 6.395], [10.219, 0.393, 10.055], [0.326, 1.224, 12.92], [9.339, 2.092, 8.122], [1.422, 2.11, 6.287], [8.844, 5.83, 5.52], [1.598, 0.598, 6.868], [3.268, 1.607, 12.376], [6.522, 2.88, 12.656], [8.552, 10.374, 13.669], [9.036, 8.365, 6.179], [6.912, 7.047, 11.42], [6.899, 2.22, 6.96], [7.603, 6.084, 12.508], [2.257, 0.732, 8.346], [5.436, 7.039, 10.786], [9.275, 9.564, 9.99], [7.51, 6.721, 7.614], [4.508, 1.939, 7.749], [8.569, 0.456, 6.226], [1.761, 6.861, 11.802], [0.972, 8.294, 11.556], [5.689, 4.797, 7.141], [2.81, 4.335, 11.878], [2.621, 10.382, 5.832], [6.006, 6.187, 7.913], [9.541, 4.578, 6.236], [8.461, 1.982, 6.741], [4.359, 6.426, 11.819], [5.573, 6.126, 9.453], [10.356, 8.34, 10.301], [9.264, 9.726, 7.015], [3.656, 2.994, 11.53], [2.942, 5.868, 12.383], [1.624, 3.633, 6.841], [5.749, 2.956, 17.925], [0.147, 2.518, 13.968], [5.227, 0.574, 5.58], [4.978, 8.571, 10.583], [0.638, 4.596, 5.977], [9.347, 2.392, 14.893], [5.017, 7.252, 7.193], [6.607, 4.857, 12.879], [0.961, 8.799, 15.906], [9.304, 4.631, 7.87], [4.519, 5.859, 5.043], [5.155, 7.275, 5.566], [0.322, 10.137, 7.06], [6.464, 1.121, 12.316], [4.239, 0.532, 10.071], [6.736, 7.377, 5.182], [3.126, 5.653, 13.977], [4.384, 8.617, 5.145], [4.37, 9.854, 7.691], [9.951, 3.476, 10.351], [8.055, 2.971, 12.04], [9.324, 3.928, 11.797], [8.979, 3.137, 5.719], [3.81, 10.092, 15.961], [10.008, 3.449, 8.754], [7.451, 2.606, 20.182], [10.492, 3.744, 12.888], [3.854, 3.205, 22.275], [2.14, 6.517, 19.671], [9.098, 1.794, 21.79], [3.856, 1.833, 23.75], [2.107, 4.323, 21.973], [5.43, 8.303, 17.87], [0.356, 3.209, 22.27], [5.161, 7.487, 14.812], [5.703, 1.853, 19.605], [3.895, 2.977, 19.972], [5.603, 1.795, 21.789], [3.852, 7.093, 23.72], [5.929, 10.578, 19.043], [0.508, 8.259, 20.046], [7.404, 8.365, 16.002], [2.109, 9.58, 21.961], [5.437, 7.228, 19.599], [3.622, 8.408, 20.167], [7.355, 4.654, 23.794], [1.405, 2.531, 17.676], [3.851, 4.651, 23.795], [0.358, 8.463, 22.241], [5.603, 5.801, 23.359], [9.103, 4.32, 21.978], [1.5, 2.756, 14.815], [3.861, 9.889, 23.779], [9.108, 0.539, 23.367], [1.969, 9.492, 19.15], [5.603, 4.321, 21.983], [0.357, 4.654, 23.788], [7.358, 8.46, 22.246], [4.434, 4.519, 18.245], [0.354, 7.093, 23.713], [5.6, 7.048, 21.767], [3.934, 5.739, 19.902], [9.209, 7.164, 19.616], [5.612, 9.578, 21.964], [2.107, 7.053, 21.763], [3.086, 0.634, 18.648], [5.242, 3.196, 11.641], [7.352, 1.835, 23.751], [0.359, 9.891, 23.779], [0.357, 1.834, 23.74], [9.256, 1.592, 19.672], [3.859, 8.461, 22.243], [7.352, 7.094, 23.722], [10.455, 4.36, 18.321], [6.009, 5.648, 18.607], [2.535, 7.7, 18.1], [7.207, 0.648, 16.519], [9.099, 7.05, 21.764], [7.361, 9.89, 23.785], [4.15, 5.922, 16.65], [2.208, 7.856, 15.487], [0.706, 0.556, 19.784], [2.106, 5.801, 23.352], [7.314, 7.972, 20.105], [7.352, 3.207, 22.276], [0.306, 3.129, 20.1], [7.21, 9.583, 17.811], [9.104, 5.801, 23.354], [8.848, 5.681, 18.245], [2.115, 4.897, 18.259], [5.61, 0.539, 23.368], [2.111, 1.797, 21.788], [8.697, 6.763, 16.447], [9.107, 9.578, 21.962], [2.11, 0.539, 23.365], [8.569, 10.508, 18.942], [2.021, 2.09, 19.571], [3.98, 8.037, 16.438], [8.804, 8.137, 17.953], [4.376, 10.062, 11.916], [3.691, 3.509, 16.289], [10.269, 10.17, 13.645], [10.174, 7.864, 15.735], [2.112, 9.507, 11.342], [2.52, 1.149, 16.349], [1.44, 1.225, 10.82], [8.936, 5.49, 11.804], [1.202, 9.674, 17.299], [6.313, 9.286, 13.074], [7.249, 5.12, 15.906], [6.721, 8.215, 14.434], [5.452, 5.178, 14.88], [7.64, 2.59, 16.269], [0.866, 10.17, 14.991], [9.135, 2.799, 18.012], [2.064, 4.824, 15.854], [6.232, 2.888, 14.275], [7.814, 6.936, 13.863], [10.504, 5.107, 16.383], [0.249, 5.749, 19.812], [0.113, 8.707, 12.82], [8.089, 9.795, 11.089]]}, "run_times": ["melt and quench of 2 cells with the learned potential PET-MAD, 64 runs (167 atoms): 2,063 to 5,557 s each on 4 vCPUs (AMD EPYC, Intel Xeon).", "r²SCAN relaxation, 128 runs (167 atoms): 404 to 10,695 s each on 16 vCPUs (AMD EPYC, Intel Xeon).", "HSE06 single point, 3 runs (167 atoms): 471 to 1,102 s each on 16 vCPUs (AMD EPYC, Intel Xeon)."]}